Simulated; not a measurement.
{"material": "amorphous Fe₇₄B₁₆Zr₁₀", "nominal_atomic_percent": {"B": 16.0, "Fe": 74.0, "Zr": 10.0}, "how_its_cells_were_made": "The learned potential PET-OMat-S 1.0 cooled 4 melts of about 100 atoms (starting temperature 3200 to 3500 K) at 88 to 97 K/ps, with its pressure corrected to DFT's, to 45% of their starting temperature, and then to 300 K in a few ps. VASP, in r²SCAN at one k-point, with collinear spin from a ferromagnetic start, then relaxed each glass's atoms and volume at 0 K. So fast a quench leaves more disorder than a real glass has, and the composition may really crystallise or unmix.", "cell": "Number 4 of 4. One cell's values scatter about the glass's.", "atoms_in_the_cell": {"B": 16, "Fe": 74, "Zr": 10}, "structure": {"method": "A learned potential's quench, relaxed in r²SCAN by VASP.", "cubic_cell_side_angstrom": 10.589, "positions_angstrom": {"B": [[8.97, 5.29, 0.91], [5.06, 4.06, 9.39], [2.01, 5.16, 9.62], [10.31, 10.51, 0.08], [7.18, 1.18, 1.0], [8.29, 8.49, 5.36], [6.56, 10.24, 1.58], [7.38, 5.16, 0.29], [1.42, 2.27, 7.29], [8.25, 7.46, 8.54], [7.36, 10.2, 8.98], [9.22, 3.36, 8.3], [1.31, 6.97, 1.38], [5.56, 6.31, 5.06], [6.29, 1.53, 4.03], [4.35, 7.75, 10.21]], "Fe": [[4.85, 3.05, 4.18], [8.04, 4.21, 6.67], [3.36, 9.09, 3.02], [7.05, 10.55, 5.18], [10.18, 2.17, 3.36], [7.0, 3.55, 8.82], [1.54, 4.01, 5.85], [10.24, 10.22, 2.14], [3.41, 5.05, 5.03], [0.21, 5.78, 10.55], [1.07, 8.36, 2.98], [3.32, 3.34, 10.25], [9.31, 9.56, 9.0], [9.97, 6.56, 2.26], [3.94, 5.76, 9.65], [4.39, 7.6, 8.12], [9.99, 7.67, 4.48], [6.61, 6.95, 7.07], [0.04, 4.95, 7.54], [6.4, 8.43, 9.43], [6.17, 8.36, 5.28], [8.09, 2.4, 4.82], [5.71, 9.76, 3.37], [2.37, 1.44, 8.95], [3.48, 2.37, 6.42], [9.02, 6.64, 6.65], [2.15, 7.39, 9.97], [1.69, 5.95, 3.41], [7.89, 0.69, 2.91], [3.66, 9.61, 9.42], [6.36, 5.95, 9.21], [1.15, 9.8, 9.29], [2.06, 9.53, 0.98], [0.47, 0.33, 7.19], [2.76, 0.1, 7.03], [4.79, 2.07, 8.52], [3.85, 2.99, 1.94], [1.68, 0.39, 3.11], [10.47, 7.29, 8.65], [7.9, 1.53, 9.72], [5.41, 7.34, 3.17], [10.28, 1.46, 9.16], [8.21, 9.93, 0.42], [8.72, 5.42, 9.06], [5.35, 4.74, 0.76], [5.41, 1.21, 2.15], [3.45, 7.11, 1.54], [9.3, 1.57, 1.14], [2.37, 6.14, 7.68], [0.69, 3.58, 9.42], [7.65, 6.57, 4.66], [10.49, 8.36, 0.53], [3.69, 0.87, 0.46], [7.77, 9.05, 7.23], [10.51, 4.12, 1.88], [2.27, 4.94, 1.19], [1.39, 1.61, 5.18], [2.67, 3.85, 8.09], [4.46, 5.17, 2.92], [7.51, 5.95, 2.35], [1.58, 9.5, 5.14], [5.91, 6.99, 0.85], [10.14, 8.75, 6.76], [5.98, 2.22, 6.09], [10.12, 2.64, 6.37], [4.87, 9.17, 1.09], [1.0, 6.7, 5.83], [5.86, 0.19, 10.21], [8.38, 7.22, 0.08], [6.57, 4.56, 4.64], [1.99, 8.47, 7.49], [2.0, 3.4, 3.5], [9.12, 3.54, 10.45], [5.74, 2.51, 0.12]], "Zr": [[3.95, 0.6, 4.53], [9.72, 10.51, 4.79], [9.75, 4.78, 4.51], [5.35, 10.16, 7.33], [1.28, 1.93, 0.97], [3.58, 7.74, 5.4], [5.05, 4.73, 7.02], [7.41, 3.36, 2.25], [8.19, 1.19, 7.28], [7.98, 8.49, 2.72]]}}, "density": {"method": "The volume that VASP's r²SCAN gave after the learned potential's quench.", "known_error": "Against 31 measured amorphous metals it was 3% high on average, and its root-mean-square error in a change was 9%.", "g_per_cm3": 7.3}}